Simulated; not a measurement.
{"formula": "Y2Be2GeO7", "space_group": "P-42_1m", "property": "surface energy and band edges", "of": {"face": "(1 0 1)", "termination": "BeO (out of BeO2), with O (out of BeO2) at 0.45 Å and YO at 0.69 Å beneath it as cut"}, "method": {"name": "r²SCAN on a slab, with HSE06 for the band edges that are marked so", "program": "dft", "known_error": "In our tests on ten faces, ionisation energies were on average 0.4 eV off in HSE06 and 0.8 in r²SCAN, and up to 1.1 and 1.7 too low (MgO), and seven faces' affinities 0.3 and 0.4 eV off on average, and up to 0.9 and 1.2; the surface energy is untested."}, "notes": ["The band edges are the crystal's own, and leave out the face's states in the gap.", "The cut isn't flat, but goes round some atoms.", "The cut breaks 9.2 Y–O (2.34 to 2.58 Å), 6.1 Be–O (1.56 to 1.58 Å) and 3.1 Ge–O (1.74 Å) bonds per nm², for the two new faces together.", "The slab is bare and stoichiometric. A learned potential (PET-OMat) chose its cut and starting positions, from which r²SCAN relaxed it, with its middle held. A reconstruction may have been missed.", "The remaining notes are on the crystal's structure and ground state.", "The gap in r²SCAN is typically 20 to 30% too narrow, by our tests."], "caution": "Some of these results are doubtful; see the notes after them.", "structure": {"cell": {"a": 7.393, "c": 4.785}, "sites": [["Y", "4e", 0.1585, 0.6585, 0.4949], ["Be", "4e", 0.3648, 0.8648, 0.0479], ["Ge", "2a", 0, 0, 0], ["O", "2c", 0, 0.5, 0.8138], ["O", "4e", 0.3577, 0.8577, 0.7182], ["O", "8f", 0.0814, 0.1711, 0.7842]], "relaxed_in": "r²SCAN", "starting_structure": "a measured one from the Crystallography Open Database", "slab": {"atoms": 120, "thickness_A": 20.1, "surface_cell": {"a": 7.39, "b": 8.81, "gamma": 90.0}}}, "values": {"surface_energy_J_per_m2": 1.78, "ionisation_energy_eV": 7.44, "electron_affinity_eV": 2.05, "ionisation_energy_hse06_eV": 8.21, "electron_affinity_hse06_eV": 1.76, "gap_at_face_eV": 4.02, "filled_surface_states_above_valence_top_eV": 1.06, "empty_surface_states_below_conduction_bottom_eV": 0.31, "tensile_surface_stress_averaged_over_directions_N_per_m": -0.9, "outer_atoms_move_out_from_slab_middle_A": {"O": 0.05, "Be": -0.16}}, "ground_state": {"method": "r²SCAN", "program": "dft", "energy_above_hull_meV_per_atom": 0, "magnetic_order": "none"}, "notes_on_the_results": {"notes": ["The face's states suggest that broken Ge–O bonds are left dangling, and a face that rebonds can have a far lower energy and other band edges.", "Another cut of this face gives 1.67 J/m²."]}, "run_times": {"this_property": ["The learned potential PET-OMat, first guess at the structure, which DFT may not use (24 atoms): 7 s on 4 vCPUs (Intel Xeon).", "The learned potential PET-OMat, screening and relaxations of candidate slabs, 4 runs (at most 128 atoms): from 2.6 min (1 face) to 11 min (12 faces) on 16 vCPUs (AMD EPYC), summing to 22 min.", "r²SCAN relaxation in a fixed cell (48 atoms, 12 k-points, cell with vacuum, 5 steps): 62 s on 4 vCPUs (Intel Xeon 6975P-C).", "r²SCAN relaxation in a fixed cell (96 atoms, 6 k-points, cell with vacuum, 8 steps): 67 s on 16 vCPUs (AMD EPYC).", "r²SCAN single point, 4 runs: from 14 s (24 atoms, 60 k-points) to 88 s (96 atoms, 6 k-points, cell with vacuum) on 4 vCPUs, summing to 3.4 min.", "r²SCAN relaxation in a fixed cell, 8 runs (cell with vacuum): from 22 s (72 atoms, 6 k-points, 8 steps) to 2.2 min (144 atoms, 6 k-points, 7 steps) on 16 vCPUs, summing to 7.7 min.", "r²SCAN single point, 15 runs: from 11 s (72 atoms, 4 k-points, cell with vacuum) to 2.1 min (72 atoms, 72 k-points, cell with vacuum) on 16 vCPUs, summing to 11 min.", "r²SCAN single point, 3 runs: from 15 s (24 atoms, 50 k-points) to 27 s (48 atoms, 6 k-points, cell with vacuum) on 4 vCPUs (AMD EPYC), summing to 58 s.", "r²SCAN single point with band energies, 5 runs (cell with vacuum): from 50 s (72 atoms, 15 k-points, bands at 22 k-points) to 2.8 min (144 atoms, 6 k-points, bands at 14 k-points) on 16 vCPUs, summing to 8.8 min.", "r²SCAN single point with band energies, 2 runs (24 atoms, bands at 1 k-point): 10 s (36 k-points) and 10 s (45 k-points) on 4 vCPUs (AMD EPYC).", "HSE06 single point with band energies (24 atoms, 36 k-points, bands at 1 k-point): 20 s on 16 vCPUs (AMD EPYC).", "HSE06 single point, 5 runs (cell with vacuum): from 39 s (48 atoms, 6 k-points) to 82 s (72 atoms, 4 k-points) on 16 vCPUs, summing to 5.9 min.", "Together these used 15 vCPU-hours.", "These runs were for 6 cuts of its faces together."]}}